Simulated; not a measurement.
{"formula": "RbPbPmCl6", "space_group": "P-31c", "property": "effective masses", "method": {"name": "r²SCAN+rVV10 without spin–orbit coupling or phonons, as the bare bands' conductivity masses, averaged over each edge's carriers at 300 K", "program": "Our DFT code and BoltzTraP2 26.3.1"}, "notes": ["A carrier's mass is the harmonic mean over directions.", "The distance to the next band is the least at one k-point, among the states within 0.1 eV of the edge.", "Spin–orbit coupling on its heavy atoms can change the masses markedly.", "Real 4f levels, which are left out, can lie within the gap, and then take the place of a band edge.", "Coordinates of k are in the reciprocal axes of the conventional cell.", "The remaining notes are on the crystal's structure and ground state.", "Pm is calculated as trivalent, with its 4f electrons held in the core, so their moment and levels are left out. Its PAW file is pslibrary's, regenerated with an added f projector that was set by agreement with VASP.", "The ground state leaves out spin–orbit coupling, which may narrow its gap.", "The gap in r²SCAN+rVV10 is usually too narrow, but the 4f levels that are left out, above all Pr's and Tb's, can really lie inside a wide gap, and make the real one narrower still."], "caution": "Some of these results are doubtful; see the notes after them.", "values": {"electron_mass_mₑ": 8.1, "electron_masses_by_direction_mₑ": {"in the ab plane": 8.3, "along c": 7.8}, "electron_density_of_states_mass_mₑ": 13, "effective_density_of_conduction_states_at_300_K_per_cm3": 1.2e+21, "conduction_bottom_at": "near k = (0.29, 0.23, 0.43)", "distance_to_the_next_conduction_band_eV": 0.0, "hole_mass_mₑ": 14, "hole_masses_by_direction_mₑ": {"in the ab plane": 13, "along c": 18}, "hole_density_of_states_mass_mₑ": 19, "effective_density_of_valence_states_at_300_K_per_cm3": 2e+21, "valence_top_at": "near k = (0.28, 0.22, 0)", "distance_to_the_next_valence_band_eV": 0.0}, "structure": {"cell": {"a": 7.394, "c": 13.097}, "sites": [["Rb", "2b", 0, 0, 0], ["Pb", "2c", "1/3", "2/3", 0.25], ["Pm", "2d", "2/3", "1/3", 0.25], ["Cl", "12i", 0.0165, 0.3801, 0.6315]], "relaxed_in": "r²SCAN+rVV10", "starting_structure": "a calculated one from the Alexandria database"}, "ground_state": {"method": "r²SCAN+rVV10", "program": "our DFT code", "energy_above_hull_meV_per_atom": 75, "magnetic_order_without_4f_moments": "none"}, "notes_on_the_results": {"notes": ["HSE06 puts the conduction bottom at Γ, so the electrons' masses may differ from these.", "A check of the slopes at some points suggests that the interpolation makes the electrons about 7% too light."], "on_the_method": {"known_error": "We have no test on bands as narrow as its electrons' and holes', whose masses depend strongly on the functional, and whose real carriers often hop as small polarons."}}, "run_times": {"this_property": ["Our DFT code, r²SCAN+rVV10 single point with band energies, 5 runs (18 atoms, 18 k-points): from 11 s (bands at 24 k-points) to 1.9 min (bands at 320 k-points) on 16 vCPUs (Intel Xeon), summing to 3.4 min.", "Our DFT code, r²SCAN+rVV10 single point with band energies (18 atoms, 18 k-points, bands at 2 k-points): 20 s on 4 vCPUs (Intel Xeon).", "BoltzTraP2, band interpolation and Boltzmann transport (18 atoms, 12 bands, 129 irreducible k-points): 5 s on 4 vCPUs (Intel Xeon).", "Together these used 57 vCPU-minutes."]}}